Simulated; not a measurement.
{"formula": "Ti4GeSi3", "space_group": "P2_1/m", "property": "surface energy and work function", "of": {"face": "(0 1 4)", "termination": "GeSi3, with 4 Ti at 0.14 Å beneath it as cut"}, "method": {"name": "r²SCAN on a slab", "program": "dft", "known_error": "In our r²SCAN tests, work functions were 0.2 eV too low on average and up to 0.7 (37 faces of 16 crystals), and five elements' mean surface energies within 21% of measurement; compounds' are untested."}, "notes": ["The surface stress is rough: in our test on one face of a metal, it went from 0.8 to 1.9 N/m with the mesh and the thickness.", "The cut breaks 18.3 Ti–Si (2.57 to 2.85 Å), 16.2 Ti–Ti (3.13 to 3.45 Å), 6.1 Ti–Ge (2.61 to 2.83 Å), 2.0 Ge–Si (2.47 Å) and 2.0 Si–Si (2.39 to 2.40 Å) bonds per nm², for the two new faces together.", "The slab is bare and stoichiometric. A learned potential (PET-OMat) chose its cut and starting positions, from which r²SCAN relaxed it. A reconstruction may have been missed, and no other thickness was tried."], "values": {"surface_energy_J_per_m2": 1.47, "work_function_eV": 4.41, "tensile_surface_stress_averaged_over_directions_N_per_m": 2.2, "outer_atoms_move_out_from_slab_middle_A": {"Ge": 0.18, "Si": 0.1}}, "structure": {"cell": {"a": 5.018, "b": 3.649, "c": 13.133, "beta": 90.07}, "sites": [["Ti", "2e", 0.1252, 0.25, 0.0842], ["Ti", "2e", 0.1288, 0.25, 0.5871], ["Ti", "2e", 0.3662, 0.25, 0.8399], ["Ti", "2e", 0.3715, 0.25, 0.3413], ["Ge", "2e", 0.847, 0.25, 0.7737], ["Si", "2e", 0.6423, 0.25, 0.0223], ["Si", "2e", 0.6446, 0.25, 0.5214], ["Si", "2e", 0.8465, 0.25, 0.2735]], "relaxed_in": "r²SCAN", "starting_structure": "an ordered model of a disordered alloy, made by putting other elements into a structure from the Materials Project or the Crystallography Open Database and relaxing it with the learned potential PET-OMat", "slab": {"atoms": 80, "thickness_A": 12.2, "surface_cell": {"a": 5.02, "b": 19.64, "gamma": 90.0}}}, "ground_state": {"method": "r²SCAN", "program": "dft", "energy_above_hull_meV_per_atom": 14, "magnetic_order": "none"}, "run_times": {"this_property": ["The learned potential PET-OMat, first guess at the structure, which DFT may not use (16 atoms): 8 s on 4 vCPUs (Intel Xeon).", "The learned potential PET-OMat, screening and relaxations of candidate slabs, 3 runs (at most 112 atoms): from 41 s (1 face) to 3.9 min (15 faces) on 16 vCPUs, summing to 5.7 min.", "r²SCAN relaxation in a fixed cell, 5 runs (cell with vacuum): from 37 s (48 atoms, 30 k-points, 5 steps) to 81 s (80 atoms, 16 k-points, 6 steps) on 16 vCPUs, summing to 4.1 min.", "r²SCAN single point, 7 runs: from 23 s (16 atoms, 165 k-points, cell with vacuum) to 72 s (80 atoms, 33 k-points, cell with vacuum) on 16 vCPUs (AMD EPYC), summing to 5.1 min.", "r²SCAN single point, 2 runs (16 atoms): 3.3 min (975 k-points) and 6.3 min (891 k-points) on 4 vCPUs (Intel Xeon).", "Together these used 4.6 vCPU-hours.", "These runs were for 5 cuts of its faces together."]}}